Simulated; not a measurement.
{"formula": "Ta2PtS5", "space_group": "Cmcm", "property": "one free layer's structure and bands, and the energy to peel it off the crystal", "method": {"name": "r²SCAN+rVV10", "program": "dft", "known_error": "In our tests its exfoliation energies lay within the wide scatter of measurements for three crystals and 35% under the one measurement for a fourth, and of gapless layers only graphene has been compared, whose work function it put 0.3 eV too low."}, "notes": ["The layer's values leave out spin–orbit coupling.", "The shortest contact between the crystal's layers is S–S.", "The layer was relaxed with about 14 Å of vacuum between its images, keeping its symmetry, and wasn't tested for distortions or unstable vibrations. Its cell is converged to about 0.3% by its stress, with any steps made between relaxations in fixed cells.", "The space group and the ground state are the bulk crystal's, as are the sizes of the errors in the later notes, though their warnings about the method hold for the layer too."], "caution": "The crystal's structure or ground state is in some doubt; see the notes after the results.", "values": {"exfoliation_energy_meV_per_Å2": 19.8, "exfoliation_energy_meV_per_atom": 66, "layer_band_gap_eV": 0.0, "layer_work_function_eV": 5.38, "layer_magnetic_order": "none", "layer_thickness_between_outermost_nuclei_Å": 4.38, "layer_strain_when_freed_percent": 0.0, "layer_spacing_in_the_crystal_Å": 6.21, "shortest_contact_between_layers_Å": 3.54}, "structure": {"free_layer": {"layer_group_in_its_standard_setting": "pmmn", "cell": {"a": 3.474, "b": 15.26, "gamma": 90.0}, "columns": ["element", "x", "y", "height_Å"], "atoms": [["Pt", 0.75, 0.25, -0.864], ["Pt", 0.25, 0.75, 0.864], ["Ta", 0.25, 0.1079, -0.461], ["Ta", 0.25, 0.3921, -0.461], ["Ta", 0.75, 0.6079, 0.461], ["Ta", 0.75, 0.8921, 0.461], ["S", 0.75, 0.1213, -2.191], ["S", 0.75, 0.3787, -2.191], ["S", 0.25, 0.5533, -1.136], ["S", 0.25, 0.9467, -1.136], ["S", 0.75, 0.75, -0.81], ["S", 0.25, 0.25, 0.81], ["S", 0.75, 0.0533, 1.136], ["S", 0.75, 0.4467, 1.136], ["S", 0.25, 0.6213, 2.191], ["S", 0.25, 0.8787, 2.191]], "relaxed_in": "r²SCAN+rVV10"}, "bulk_crystal": {"cell": {"a": 3.474, "b": 12.43, "c": 15.26}, "sites": [["Pt", "4c", 0, 0.182, 0.25], ["Ta", "8f", 0, 0.2865, 0.6081], ["S", "4c", 0, 0.8171, 0.25], ["S", "8f", 0, 0.0744, 0.1218], ["S", "8f", 0, 0.3414, 0.0528]], "relaxed_in": "r²SCAN+rVV10", "starting_structure": "a guess, made by putting other elements into another crystal's structure, and relaxing or resizing it with learned potentials"}}, "ground_state": {"method": "r²SCAN+rVV10", "program": "dft", "energy_above_hull_meV_per_atom": 104, "magnetic_order": "none"}, "notes_on_the_results": {"notes": ["The layer's bands touch or nearly do, so in this method any gap is under 0.05 eV.", "The remaining notes are on the crystal's structure and ground state.", "The ground state's bands, in r²SCAN+rVV10, touch or overlap only slightly, and that functional can close a real gap."]}, "run_times": {"this_property": ["r²SCAN+rVV10 single point, 11 runs (16 atoms): from 10 s (64 k-points, cell with vacuum) to 41 s (704 k-points) on 16 vCPUs (AMD EPYC), summing to 4.9 min.", "r²SCAN+rVV10 relaxation in a fixed cell, 3 runs (16 atoms, 64 k-points, cell with vacuum): from 17 s (4 steps) to 18 s (5 steps) on 16 vCPUs (AMD EPYC), summing to 52 s.", "r²SCAN+rVV10 single point with band energies, 3 runs (16 atoms, 64 k-points, cell with vacuum): from 11 s (bands at 24 k-points) to 24 s (bands at 87 k-points) on 16 vCPUs (AMD EPYC), summing to 48 s.", "Together these used 1.7 vCPU-hours."]}}